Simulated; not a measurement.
{"formula": "LiAuF5", "space_group": "P-1", "property": "relaxed structure and formation energy", "method": {"name": "r²SCAN", "program": "our DFT code", "known_error": "On oxides and halides in our tests, it missed measured formation enthalpies by 0.07 eV per atom and volumes by 1% on average. Its competing phases and elements may have used any of our builds. Put on one zero, their energies agreed within 0.13 meV per atom in nine of ten, but about one magnetic run in fifty ended in another state."}, "notes": ["DFT took every step of the relaxation. No distortion of lower symmetry was looked for, except any that an order of spins or orbitals brings, so the crystal may be unstable against one.", "The values with spin–orbit coupling rest on a further run, with no atom moved. All the others leave it out. In our tests on six compounds, our DFT code and VASP differed by 0.01 eV per atom on average in the coupling's effect on the formation energy.", "The hull is built from a list of measured and predicted phases of these elements, in the same method. Most of those were relaxed by a learned potential and then loosely by DFT, which in a few left the potential's cell as it was.", "In our tests the cohesive energies of 22 transition metals missed by 0.4 eV per atom on average, and a compound carries its elements' errors in proportion.", "A label such as Au1 counts that element's sites, in the structure's order.", "The formation energy is relative to bcc Li, fcc Au and F₂ molecules.", "In our tests on compounds of Rh, Ir, Pd, Pt or Au with oxygen or a halogen, the gap in r²SCAN was typically 30 to 50% narrower than HSE06's, which may itself be too wide.", "With spin–orbit coupling a gap in r²SCAN is usually too narrow, so it needn't be nearer the real one than the gap without."], "caution": "Some of these results are doubtful; see the notes after them.", "values": {"formation_energy_eV_per_atom": -1.729, "energy_above_hull_meV_per_atom": 27, "cohesive_energy_eV_per_atom": 3.07, "band_gap_eV": 1.61, "gap_is_direct": false, "least_direct_gap_eV": 1.64, "density_g_per_cm3": 5.15, "volume_Å3_per_atom": 13.77, "magnetic_order": "none", "formation_energy_with_spin_orbit_eV_per_atom": -1.757, "band_gap_with_spin_orbit_eV": 1.44, "least_direct_gap_with_spin_orbit_eV": 1.44, "dimensions_of_bonding": 3, "is_polar": false, "nearest_neighbours_Å": {"Li–F": 1.84, "Au–F": 1.91}, "neighbours": {"Li": "6 F (5 at 1.84 to 2.30 and 1 at 2.61 Å) [LiF₆ octahedron, uneven bonds, angles 68 to 115°]", "Au1": "6 F at 1.91 Å [AuF₆ octahedron, angles 84 to 96°]", "Au2": "4 F at 1.93 Å [AuF₄ square]", "F1, F2 and F3": "1 Au at 1.91 to 1.93 Å and 1 Li at 1.86 to 2.06 Å", "F4": "1 Li at 1.84 Å and 1 Au at 1.93 Å", "F5": "1 Au at 1.91 Å and 2 Li at 2.30 and 2.61 Å"}, "shortest_distances_of_other_pairs_Å": {"Li–Au": 3.18, "Li–Li": 3.94}, "lowest_mixture_of_other_formulas": [{"formula": "LiAuF6", "space_group": "R-3", "share_of_atoms": 0.571, "formation_energy_eV_per_atom": -1.636, "structure_is_from": "the Materials Project"}, {"formula": "LiAuF4", "space_group": "C2/c", "share_of_atoms": 0.429, "formation_energy_eV_per_atom": -1.917, "structure_is_from": "the Materials Project"}], "energy_above_that_mixture_meV_per_atom": 27, "lower_form_from_a_second_start": {"space_group": "P-1", "cell": {"a": 5.197, "b": 5.22, "c": 7.75, "alpha": 104.69, "beta": 101.68, "gamma": 106.45}, "sites": [["Li", "2i", 0.494, 0.1833, 0.6903], ["Au", "1a", 0, 0, 0], ["Au", "1g", 0, 0.5, 0.5], ["F", "2i", 0.2703, 0.3381, 0.1858], ["F", "2i", 0.1531, 0.7864, 0.1305], ["F", "2i", 0.3513, 0.7809, 0.5206], ["F", "2i", 0.1921, 0.2997, 0.6215], ["F", "2i", 0.2593, -0.0111, 0.8575]]}}, "structure": {"cell": {"a": 5.074, "b": 5.712, "c": 7.704, "alpha": 87.35, "beta": 112.56, "gamma": 110.05}, "sites": [["Li", "2i", 0.3685, 0.0848, 0.7354], ["Au", "1a", 0, 0, 0], ["Au", "1g", 0, 0.5, 0.5], ["F", "2i", 0.0142, 0.1426, 0.2248], ["F", "2i", 0.1756, 0.7709, 0.1454], ["F", "2i", 0.2905, 0.8371, 0.556], ["F", "2i", 0.3218, 0.3765, 0.6425], ["F", "2i", 0.4037, 0.2044, 1.0272]], "relaxed_in": "r²SCAN", "before_relaxation": {"source": "a calculated one from the Alexandria database", "space_group": "P-1", "cell": {"a": 5.308, "b": 5.39, "c": 8.128, "alpha": 98.87, "beta": 107.34, "gamma": 104.75}, "sites": [["Li", "2i", 0.3963, 0.1449, 0.7383], ["Au", "1a", 0, 0, 0], ["Au", "1g", 0, 0.5, 0.5], ["F", "2i", 0.0456, 0.2568, 0.2175], ["F", "2i", 0.2071, 0.8125, 0.1473], ["F", "2i", 0.2334, 0.8617, 0.5282], ["F", "2i", 0.3292, 0.4359, 0.6521], ["F", "2i", 0.3388, 0.2076, 0.9727]]}}, "notes_on_the_results": {"notes": ["The crystal's relaxation moved far from the starting structure.", "Through its 6 F, Li shares edges with 1 Li and 2 Au, and corners with 2 Au. Through its 6 F, Au1 shares edges with 4 Li. Through its 4 F, Au2 shares corners with 4 Li.", "Started from a learned potential's guess instead, DFT relaxes the crystal into another form, with space group P-1 and 13.31 Å³ per atom, which is 9 meV per atom lower, and which the energy above the hull doesn't count.", "Neighbours in that form: Li has 6 F at 1.87 to 2.29 Å. Au1 has 6 F at 1.91 Å [AuF₆ octahedron]. Au2 has 4 F (2 at 1.92 and 2 at 1.94 Å) [AuF₄ square]. F1 and F5 have 1 Au at 1.91 Å and 1 Li at 2.19 to 2.29 Å. F2 and F4 have 1 Au at 1.91 to 1.92 Å and 1 Li at 1.87 to 2.00 Å. F3 has 1 Au at 1.94 Å and 2 Li at 1.99 and 2.00 Å. The shortest Li–Li distance is 3.11 Å and Li–Au 3.48 Å.", "The other values and the later notes are of the crystal, and not of that form.", "Another structure of this formula, one from Alexandria in space group P-1 too, lies 5 meV per atom above the crystal, which counts as a tie, and its volume is about 4% larger.", "No moments survive from a start with parallel spins.", "The band gap is indirect, from the zone-boundary point k = (−0.5, 0.5, 0.5) to a point near k = (0.14, −0.55, 0.15). The least direct gap lies at a point near k = (−0.35, 0.45, 0.04). Here k is in the reciprocal axes of the conventional cell."]}, "run_times": {"relaxation_and_ground_state": ["The learned potential PET-MAD, first guess at the structure, which DFT may not use (14 atoms): 13 s on 4 vCPUs (Intel Xeon).", "Our DFT code, r²SCAN single point, 4 runs (14 atoms): from 9 s (245 k-points) to 51 s (224 k-points) on 16 vCPUs (Intel Xeon), summing to 82 s.", "Our DFT code, r²SCAN single point (14 atoms, 32 k-points): 11 s on 4 vCPUs (Intel Xeon).", "Our DFT code, r²SCAN relaxation, 5 runs (14 atoms): from 6 s (32 k-points, 2 steps) to 20 s (120 k-points, 14 steps) on 16 vCPUs (Intel Xeon), summing to 54 s.", "Our DFT code, r²SCAN single point with band energies, 2 runs (14 atoms, 60 k-points): 6 s (bands at 62 k-points) and 8 s (bands at 191 k-points) on 16 vCPUs (Intel Xeon).", "Our DFT code, r²SCAN+SOC single point with band energies, 2 runs (14 atoms, 32 k-points): 10 s (with a search for the band edges over many further k-points) and 13 s (bands at 14 k-points) on 16 vCPUs (Intel Xeon).", "Together these used 48 vCPU-minutes."]}}